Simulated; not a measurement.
{"formula": "Mg8Pd2Cu", "space_group": "C2/m", "property": "relaxed structure and formation energy", "method": {"name": "r²SCAN", "program": "dft", "known_error": "On alloys and other crystals with few anions or none in our tests, it missed measured formation enthalpies by 0.05 eV per atom and volumes by 1.5% on average. Its competing phases and elements may have used any of our builds. Put on one zero, their energies agreed within 0.13 meV per atom in nine of ten, but about one magnetic run in fifty ended in another state."}, "notes": ["A learned potential took the relaxation's first steps, and DFT finished it. No distortion of lower symmetry was looked for, except any that an order of spins or orbitals brings, so the crystal may be unstable against one.", "The hull is built from a list of measured and predicted phases of these elements, in the same method. Most of those were relaxed by a learned potential and then loosely by DFT, which in a few left the potential's cell as it was.", "In our tests the cohesive energies of 22 transition metals missed by 0.4 eV per atom on average, and a compound carries its elements' errors in proportion.", "The states at the Fermi level are averaged over about 0.1 eV.", "A label such as Mg1 counts that element's sites, in the structure's order.", "The formation energy is relative to hcp Mg, fcc Pd (ferromagnetic in r²SCAN, unlike the real metal; the moments lower that metal by about 10 meV per Pd atom) and fcc Cu.", "Our list of phases has no other structure of this formula, so none was compared."], "values": {"formation_energy_eV_per_atom": -0.291, "energy_above_hull_meV_per_atom": 42, "cohesive_energy_eV_per_atom": 2.63, "band_gap_eV": 0.0, "states_at_fermi_level_per_eV_per_atom": 0.34, "unenhanced_sommerfeld_coefficient_mJ_per_K2_per_mol_of_atoms": 0.8, "density_g_per_cm3": 3.81, "volume_Å3_per_atom": 18.65, "magnetic_order": "none", "dimensions_of_bonding": 3, "is_polar": false, "nearest_neighbours_Å": {"Mg–Cu": 2.67, "Mg–Pd": 2.67}, "neighbours": {"Mg1": "1 Cu at 2.69 Å, 2 Pd at 2.76 Å and 10 Mg (6 at 2.95 to 3.02 and 4 at 3.50 to 3.64 Å) [1 more Pd at 3.60 Å]", "Mg2": "1 Cu at 2.67 Å, 3 Pd (1 at 2.68 and 2 at 2.86 Å) and 6 Mg (2 at 2.95, 2 at 3.03 and 2 at 3.05 Å)", "Mg3": "3 Pd (1 at 2.67 and 2 at 2.92 Å) and 8 Mg at 2.95 to 3.29 Å", "Mg4": "1 Pd at 2.69 Å, 2 Cu at 2.79 Å and 8 Mg at 2.97 to 3.29 Å", "Pd": "9 Mg at 2.67 to 2.92 Å", "Cu": "8 Mg (2 at 2.67, 2 at 2.69 and 4 at 2.79 Å) [cube]"}, "lowest_mixture_of_other_formulas": [{"formula": "Mg26Pd7", "space_group": "Fm-3", "share_of_atoms": 0.412, "formation_energy_eV_per_atom": -0.366, "structure_is_by_analogy": true}, {"formula": "Mg8PdCu3", "space_group": "P2", "share_of_atoms": 0.364, "formation_energy_eV_per_atom": -0.213, "structure_is_by_analogy": true}, {"formula": "Mg5Pd2", "space_group": "P6_3/mmc", "share_of_atoms": 0.225, "formation_energy_eV_per_atom": -0.468, "structure_is_from": "the Materials Project"}], "energy_above_that_mixture_meV_per_atom": 42}, "structure": {"cell": {"a": 15.199, "b": 4.543, "c": 6.362, "beta": 110.93}, "sites": [["Mg", "4i", 0.1041, 0, 0.4423], ["Mg", "4i", 0.1647, 0, 0.938], ["Mg", "4i", 0.3097, 0, 0.7294], ["Mg", "4i", 0.4774, 0, 0.2294], ["Pd", "4i", 0.317, 0, 0.3168], ["Cu", "2a", 0, 0, 0]], "relaxed_in": "r²SCAN", "before_relaxation": {"source": "a calculated one from the Alexandria database", "space_group": "C2/m", "cell": {"a": 15.241, "b": 4.545, "c": 6.533, "beta": 112.14}, "sites": [["Mg", "4i", 0.1035, 0, 0.4423], ["Mg", "4i", 0.1657, 0, 0.9345], ["Mg", "4i", 0.3112, 0, 0.731], ["Mg", "4i", 0.4771, 0, 0.2303], ["Pd", "4i", 0.3173, 0, 0.322], ["Cu", "2a", 0, 0, 0]]}}, "notes_on_the_results": {"notes": ["No moments survive from a start with parallel spins."]}, "run_times": {"relaxation_and_ground_state": ["The learned potential PET-MAD, first guess at the structure, which DFT may not use (11 atoms): 14 s on 4 vCPUs (AMD EPYC).", "r²SCAN single point, 2 runs (11 atoms): 15 s (160 k-points, light settings) and 16 s (48 k-points, spin-polarised) on 4 vCPUs (AMD EPYC).", "r²SCAN single point, 2 runs (11 atoms): 9 s (160 k-points, spin-polarised, light settings) and 10 s (480 k-points) on 16 vCPUs (AMD EPYC).", "r²SCAN relaxation, 2 runs (11 atoms, 5 steps): 15 s (200 k-points) and 23 s (480 k-points) on 16 vCPUs (AMD EPYC).", "r²SCAN single point with band energies (11 atoms, 243 k-points, bands at 338 k-points): 13 s on 16 vCPUs (AMD EPYC).", "Together these used 22 vCPU-minutes."]}}